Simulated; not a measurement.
{"formula": "YRhP", "space_group": "I4_1md", "property": "relaxed structure and formation energy", "method": {"name": "r²SCAN", "program": "dft", "known_error": "On compounds other than oxides and halides in our tests, it missed measured formation enthalpies by 0.06 eV per atom and volumes by 1.6% on average. Its competing phases and elements may have used any of our builds. Put on one zero, their energies agreed within 0.13 meV per atom in nine of ten, but about one magnetic run in fifty ended in another state."}, "notes": ["A learned potential took the relaxation's first steps, and DFT finished it. No distortion of lower symmetry was looked for, except any that an order of spins or orbitals brings, so the crystal may be unstable against one.", "The hull is built from a list of measured and predicted phases of these elements, in the same method. Most of those were relaxed by a learned potential and then loosely by DFT, which in a few left the potential's cell as it was.", "In our tests the cohesive energies of 22 transition metals missed by 0.4 eV per atom on average, and a compound carries its elements' errors in proportion.", "The states at the Fermi level are averaged over about 0.1 eV.", "The formation energy is relative to hcp Y (ferromagnetic in r²SCAN, unlike the real metal; the moments lower that metal by about 40 meV per Y atom), fcc Rh and black P (measured enthalpies usually start from red P or else from white P, which lies higher).", "Our list of phases has no other structure of this formula, so none was compared."], "structure": {"cell": {"a": 3.947, "c": 14.224}, "sites": [["Y", "4a", 0, 0, 0], ["Rh", "4a", 0, 0, 0.4137], ["P", "4a", 0, 0, 0.578]], "relaxed_in": "r²SCAN", "before_relaxation": {"source": "a guess, made by putting other elements into another crystal's structure, and relaxing or resizing it with learned potentials", "space_group": "I4_1md", "cell": {"a": 4.015, "c": 13.958}, "sites": [["Y", "4a", 0, 0, 0], ["Rh", "4a", 0, 0, 0.4158], ["P", "4a", 0, 0, 0.5825]]}}, "values": {"formation_energy_eV_per_atom": -1.399, "energy_above_hull_meV_per_atom": 9, "cohesive_energy_eV_per_atom": 5.71, "band_gap_eV": 0.0, "states_at_fermi_level_per_eV_per_atom": 0.44, "unenhanced_sommerfeld_coefficient_mJ_per_K2_per_mol_of_atoms": 1.05, "density_g_per_cm3": 6.68, "volume_Å3_per_atom": 18.47, "magnetic_order": "none", "dimensions_of_bonding": 3, "is_polar": true, "nearest_neighbours_Å": {"Rh–P": 2.32, "Y–P": 3.0}, "neighbours": {"Y": "6 P (4 at 3.00 and 2 at 3.14 Å) and 6 Rh at 3.05 Å [YP₆ trigonal prism]", "Rh": "3 P (2 at 2.32 and 1 at 2.34 Å) and 6 Y at 3.05 Å [RhP₃ trigonal plane]", "P": "3 Rh (2 at 2.32 and 1 at 2.34 Å) and 6 Y (4 at 3.00 and 2 at 3.14 Å)"}, "shortest_distances_of_other_pairs_Å": {"Y–Y": 3.95, "Rh–Rh": 3.95}, "lowest_mixture_of_other_formulas": [{"formula": "YRh2P", "space_group": "Cmcm", "share_of_atoms": 0.667, "formation_energy_eV_per_atom": -1.176, "structure_is_by_analogy": true}, {"formula": "YP", "space_group": "Fm-3m", "share_of_atoms": 0.333, "formation_energy_eV_per_atom": -1.872, "structure_is_from": "the Materials Project"}], "energy_above_that_mixture_meV_per_atom": 9}, "notes_on_the_results": {"notes": ["Through its 6 P, Y shares faces with 2 Y, edges with 6 Y and 6 Rh, and corners with 12 Y (Y–P–Y 134 to 137°) and 6 Rh. Through its 3 P, Rh shares edges with 6 Y, and corners with 6 Y and 6 Rh (Rh–P–Rh 117 to 122°).", "The relaxed crystal is itself among the listed phases, one built by analogy with a form of LaRhP.", "No lower state came from starting with parallel or opposed spins."]}, "run_times": {"relaxation_and_ground_state": ["The learned potential PET-MAD, first guess at the structure, which DFT may not use (6 atoms): 10 s on 4 vCPUs (AMD EPYC).", "r²SCAN single point, 8 runs (6 atoms): from 9 s (72 k-points, spin-polarised) to 23 s (400 k-points, spin-polarised, light settings) on 4 vCPUs (AMD EPYC), summing to 1.9 min.", "r²SCAN single point, 2 runs (spin-polarised, light settings): 19 s (12 atoms, 200 k-points) and 51 s (24 atoms, 128 k-points) on 16 vCPUs (AMD EPYC).", "r²SCAN relaxation (6 atoms, 400 k-points, 5 steps): 16 s on 4 vCPUs (AMD EPYC).", "r²SCAN single point with band energies (6 atoms, 400 k-points, bands at 184 k-points): 27 s on 4 vCPUs (AMD EPYC).", "Together these used 30 vCPU-minutes."]}}